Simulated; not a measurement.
{"formula": "Sn4As3", "space_group": "R-3m", "property": "the optical frequencies, with the atoms that move in each", "method": {"name": "lattice dynamics at Γ, starting from the crystal as relaxed in PBE0", "program": "our DFT code", "run_in": "PBE0", "as_run": ["Our DFT code calculated the vibrations at Γ from displacements in PBE0, for the relaxed crystal. No second code here has checked a metal's vibrations in a hybrid."], "in_general": "The harmonic frequencies at the zone centre of the primitive cell are calculated in the ground state's own method and magnetic order, for a metal or an insulator. They leave out the longitudinal shift, anharmonicity and the rest of the zone, so they can't show that a crystal is stable. Against 15 or more crystals' measurements, r²SCAN's and HSE06's highest frequency was typically 2 or 3% off, more if soft. Our DFT code gives the force constants, or VASP the forces on displaced atoms, from which our own scripts take them. The scripts impose the crystal's symmetry and the acoustic sum rule, and find the modes."}, "caution": "Some of these results are doubtful; see the notes after them.", "values": {"lowest_optical_vibration_at_Γ_in_cm⁻¹": 30, "highest_vibration_at_Γ_without_the_longitudinal_shift_in_cm⁻¹": 180}, "structure": {"cell": {"a": 4.091, "c": 37.147}, "sites": [["Sn", "6c", 0, 0, 0.1342], ["Sn", "6c", 0, 0, 0.29], ["As", "3a", 0, 0, 0], ["As", "6c", 0, 0, 0.4307]], "relaxed_in": "PBE0", "starting_structure": "a calculated one from the Materials Project"}, "notes_on_the_results": {"notes": ["Our DFT code calculated the vibrations at Γ from displacements in PBE0, for the relaxed crystal. No second code here has checked a metal's vibrations in a hybrid.", "Optical vibrations at Γ in cm⁻¹, each with the element that has the largest share of its kinetic energy: 30 (×2, 79% Sn), 45 (×2, 78% Sn), 57 (69% Sn), 75 (×2, 89% Sn), 77 (61% Sn), 117 (×2, 80% As), 118 (76% As), 136 (94% Sn), 150 (×2, 66% As), 168 (×2, 67% As), 179 (61% As), 180 (54% As).", "Each element's frequency in cm⁻¹, if one of its atoms moved in every primitive cell, all in step, with the other atoms held, as a root mean square over sites and directions: Sn 95 and As 127. The root mean square of all the frequencies at Γ, with the three acoustic ones as zero, is 109 cm⁻¹.", "The forces are far from proportional to the displacements, so these frequencies are rough."], "on_the_method": {"caveats": ["The forces are far from proportional to the displacements, so these frequencies are rough."]}}, "run_times": {"this_calculation": ["Our DFT code, PBE0 finite-difference Γ-point phonons with their ground state (7 atoms, 675 k-points): 3.1 h on 32 vCPUs (AMD EPYC).", "Our DFT code, r²SCAN single point with band energies (7 atoms, 338 k-points, bands at 144 k-points): 5 s on 16 vCPUs (AMD EPYC).", "Together these used 101 vCPU-hours."]}}